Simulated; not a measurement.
{"formula": "GeSeS", "space_group": "P2_1/c", "property": "point defect", "of": {"defect": "S vacancy"}, "method": {"name": "DD-RSH-CAM supercell at one k-point, with the atoms held where r²SCAN+rVV10 left them after a search in PBEsol, and corrected for its size", "program": "VASP 6.6.1, with our DFT code for the band gap and the permittivities, and pydefect 0.10.1 for the correction", "known_error": "Seven anion vacancies' levels were 0.2 eV from measured ones on average."}, "notes": ["Charges from +2 to −2 were calculated, in a supercell of 48 atoms whose images lie 11.5 Å apart. There, at one mean-value k-point, away from Γ, VASP relaxed 14 defect structures with PBEsol, and then, with r²SCAN+rVV10, the best at each charge that the defect held. A relaxation stops, often at its first step in the second functional, once it is predicted to gain under 4 meV more in the first or 8 meV in the second, and that gain is counted. One that runs out of steps may have up to 50 meV left. The size correction (after Kumagai and Oba) uses a static permittivity of 5.7 to 8.2 by axis.", "Only the nearest neighbours are listed, so longer bonds may be left out.", "The remaining notes are on the crystal's structure and ground state.", "The gap in r²SCAN+rVV10 is typically 20 to 30% too narrow, by our tests."], "caution": "Some of these results are doubtful; see the notes after them.", "structure": {"cell": {"a": 6.207, "b": 8.434, "c": 5.989, "beta": 99.86}, "sites": [["Ge", "4e", 0.1269, 0.1388, 0.1275], ["Se", "4e", 0.2529, 0.6076, 0.5073], ["S", "4e", 0.2533, 0.1385, 0.4985]], "relaxed_in": "r²SCAN+rVV10", "starting_structure": "a calculated one, made by putting other elements into a structure from the Materials Project or the Crystallography Open Database and relaxing it with the learned potential PET-OMat"}, "values": {"host_band_gap_eV": 3.2, "stable_charges": [2, 0, -1, -2], "transition_levels": [{"charges": "+2/0", "above_valence_band_eV": 0.71, "below_conduction_band_eV": 2.49}, {"charges": "0/-1", "above_valence_band_eV": 2.62, "below_conduction_band_eV": 0.57}, {"charges": "-1/-2", "above_valence_band_eV": 2.7, "below_conduction_band_eV": 0.49}]}, "ground_state": {"method": "r²SCAN+rVV10", "program": "our DFT code", "energy_above_hull_meV_per_atom": 7, "magnetic_order": "none"}, "notes_on_the_results": {"notes": ["VASP then ran DD-RSH-CAM on five of the defect's structures and on the perfect cell, with the atoms held. Those are the states that were stable in r²SCAN or might become so, and the hybrid hasn't tested any other charge. The valence-band top is the perfect cell's highest level, moved by r²SCAN's step from its k-point to the true top, and the gap of 3.2 eV is DD-RSH-CAM's by our DFT code. DD-RSH-CAM's share of exact exchange falls from 100% at short range to 18% at long range, which is the inverse of the crystal's electronic permittivity, and is half way between at 0.4 Å.", "As the Fermi level rises through the gap, the defect's charge goes from +2 to 0, then −1, then −2. (+2/0) lies 0.71 eV above the valence-band top and 2.49 eV below the conduction-band bottom. It takes more than one electron at once (negative U), and there the charge +1 lies 1.06 eV higher. (0/−1) lies 2.62 eV above the valence-band top and 0.57 eV below the conduction-band bottom. (−1/−2) lies 2.70 eV above the valence-band top and 0.49 eV below the conduction-band bottom.", "Counting from the valence-band top, the study from r²SCAN+rVV10's energies, in HSE06's gap of 2.6 eV, has (+2/0) at 0.30 eV; (0/−1) at 1.96 eV; (−1/−2) at 2.19 eV. That puts (+2/0) 2.31 eV, (0/−1) 0.65 eV and (−1/−2) 0.42 eV below HSE06's conduction-band bottom.", "At a charge of +2, one Ge atom nearby moves 1.5 Å away from the site, and then has 2 S at 2.18 to 2.49 Å and 2 Se at 2.35 Å, while one other Ge atom moves 0.8 Å away from the site. At a charge of 0, its 2 nearest Ge (at first 2.23 Å away) move about 0.25 Å inwards. At a charge of −1, with one unpaired electron and 68% of the atoms' spin on two Ge, one S and one Se, its 2 nearest Ge (at first 2.23 Å away) move about 0.3 Å inwards. At a charge of −2, its 2 nearest Ge (at first 2.23 Å away) move about 0.3 Å inwards.", "At a charge of 0 at least one starting structure didn't settle, or rearranged the whole cell, and is left out.", "The charge −1 is stable by only 0.04 eV, which is within this method's error, so it may not be stable at all."]}, "run_times": {"this_property": ["Our DFT code, r²SCAN DFPT permittivity and Born charges with their ground state (12 atoms, 60 k-points, further k-points of its own for the field's response): 31 s on 16 vCPUs (AMD EPYC).", "Our DFT code, RPA@r²SCAN dielectric matrix at one q-point with its ground state (12 atoms, 2 k-points, 1,289 empty bands, 150 eV screening cutoff): 28 s on 16 vCPUs (AMD EPYC).", "Our DFT code, DD-RSH-CAM single point (12 atoms, 45 k-points): 2.5 min on 16 vCPUs (AMD EPYC).", "Our DFT code, DD-RSH-CAM's screened stand-in single point with band energies (12 atoms, 45 k-points, bands at 6 k-points): 4.2 min on 16 vCPUs (AMD EPYC).", "Our DFT code, r²SCAN single point, 2 runs (12 atoms): 9 s (36 k-points) and 17 s (126 k-points) on 4 vCPUs (AMD EPYC).", "Our DFT code, r²SCAN single point with band energies, 2 runs (12 atoms, 36 k-points): 8 s (bands at 56 k-points) and 12 s (bands at 95 k-points) on 16 vCPUs (AMD EPYC).", "Our DFT code, r²SCAN single point with band energies, 3 runs (12 atoms): from 13 s (36 k-points, bands at 30 k-points) to 17 s (60 k-points, bands at 4 k-points) on 4 vCPUs (AMD EPYC), summing to 46 s.", "Our DFT code, HSE06 single point with band energies (12 atoms, 45 k-points, bands at 6 k-points): 2.6 min on 16 vCPUs (AMD EPYC).", "Our DFT code, r²SCAN DFPT Γ-point phonons, permittivity and Born charges with their ground state (12 atoms, 60 k-points, further k-points of its own for the field's response): 53 s on 16 vCPUs (AMD EPYC).", "pydefect, finite-size charge corrections, 18 runs: 2 to 3 s each on 4 vCPUs, summing to 39 s.", "Its runs, timed or not, include those on the perfect crystal, and the semilocal search for the defect's structures."]}}